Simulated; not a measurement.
{"formula": "Pt9Sn2Ge", "space_group": "P4/mmm", "property": "plasma frequency and Fermi velocity", "method": {"name": "r²SCAN", "program": "The DFT code and BoltzTraP2 26.3.1", "known_error": "In our tests on 28 metals, its plasma frequencies missed the measured ones by 13% in the median and were mostly too high, most of all in the magnets Fe and FeSn, at 1.7 and 2.6 times the measured."}, "notes": ["BoltzTraP2 interpolated the bands from 115 irreducible k-points. The sums over the Fermi surface are at 300 K, without spin–orbit coupling. The plasma frequency is Drude's, unscreened. All electrons are taken to have one mean free path λ, which isn't calculated. Correlations that make electrons heavier are left out."], "structure": {"cell": {"a": 4, "c": 11.957}, "sites": [["Pt", "1a", 0, 0, 0], ["Pt", "2e", 0, 0.5, 0.5], ["Pt", "2g", 0, 0, 0.3302], ["Pt", "4i", 0, 0.5, 0.1603], ["Sn", "2h", 0.5, 0.5, 0.3307], ["Ge", "1c", 0.5, 0.5, 0]], "relaxed_in": "r²SCAN", "starting_structure": "a calculated one from the Alexandria database"}, "values": {"plasma_frequency_eV": 2.33, "rms_fermi_velocity_1e5_m_per_s": 3.2, "resistivity_times_mean_free_path_1e-16_ohm_m2": 31.0, "lowest_plasma_frequency_eV": 2.18, "highest_plasma_frequency_eV": 2.41, "resistivity_times_mean_free_path_along_best_axis_1e-16_ohm_m2": 29.6, "resistivity_times_mean_free_path_along_worst_axis_1e-16_ohm_m2": 34.4}, "ground_state": {"method": "r²SCAN", "program": "dft", "energy_above_hull_meV_per_atom": 48, "magnetic_order": "none"}, "notes_on_the_results": {"notes": ["The plasma frequency is 2.41 eV in the ab plane and 2.18 along c, with a root mean square of 2.33. On their own k-mesh, these sums have 0.32 states per eV and atom at the Fermi level.", "The resistivity times λ is 29.6 × 10⁻¹⁶ Ω m² in the ab plane and 34.4 along c, with a harmonic mean of 31.0.", "The remaining notes are on the crystal's structure and ground state.", "Spin–orbit coupling takes the ground state's density of states at the Fermi level from 0.32 to 0.39 per eV per atom."]}, "run_times": {"this_property": ["r²SCAN single point with band energies (12 atoms, 256 k-points, bands at 50 k-points): 37 s on 4 vCPUs (Intel Xeon).", "r²SCAN single point with band energies, 2 runs (12 atoms, 256 k-points): 25 s (bands at 115 k-points) and 39 s (bands at 320 k-points) on 16 vCPUs (Intel Xeon).", "BoltzTraP2, band interpolation and Boltzmann transport, 2 runs (12 atoms, 8 bands): 3 s (50 irreducible k-points) and 3 s (115 irreducible k-points) on 4 vCPUs (Intel Xeon).", "Together these used 20 vCPU-minutes."]}}